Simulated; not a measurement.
{"formula": "UNi4P2", "space_group": "P4_2/mnm", "property": "Bader charges", "method": {"name": "r²SCAN, with Bader's analysis of the density", "program": "our DFT code", "known_error": "In our tests on over 100 crystals, our DFT code's and VASP's mean charges of an element differed by 0.01 e in the median, and by about 0.3 e at most, in perchlorates, where our DFT code's match a calculation with all the electrons."}, "notes": ["A Bader charge is not an oxidation state: in a salt it's usually smaller, and in an alloy it also counts how the atoms share the space.", "Our own script averages the atoms' charges, and gives any maximum of the density on a bond between two like atoms of a non-metal or metalloid to those atoms.", "Electrons between the atoms, as in an electride, count as an atom's unless the density has a maximum there.", "The values leave out spin–orbit coupling.", "The remaining notes are on the crystal's structure and ground state.", "A partly filled 5f shell has several states in r²SCAN, and a calculation can end in one that is up to 0.1 eV per atom above the lowest, with another gap and another ranking of the magnetic orders. In our tests, r²SCAN's volumes for metals with moments on uranium ran from 4% too small to 7% too large.", "DFT can miss strong correlation in the 5f bands of uranium, so the real states at the Fermi level may be quite different.", "r²SCAN can give a metal moments that are too large, or that the real one lacks, and can choose the wrong order."], "caution": "The crystal's structure or ground state is in some doubt; see the notes after the results.", "structure": {"cell": {"a": 7.042, "c": 3.628}, "sites": [["U", "2a", 0, 0, 0], ["Ni", "8i", 0.1603, 0.588, 0], ["P", "4f", 0.2799, 0.2799, 0]], "relaxed_in": "r²SCAN", "starting_structure": "a calculated one from the Materials Project"}, "values": {"mean_charges_e": {"U": 1.63, "Ni": 0.0, "P": -0.82}, "mean_basin_volumes_Å3": {"U": 17.8, "Ni": 10.9, "P": 14.3}}, "ground_state": {"method": "r²SCAN", "program": "our DFT code", "energy_above_hull_meV_per_atom": 0, "magnetic_order": "antiferromagnetic"}, "notes_on_the_results": {"notes": ["The remaining notes are on the crystal's structure and ground state.", "The ground state's moments on uranium are the spins alone, without the orbital moments that spin–orbit coupling brings. The real moments on uranium, and their order, may be quite different, and in many such metals they vanish."]}, "run_times": {"this_property": ["Our DFT code, r²SCAN single point with Bader charges (14 atoms, 450 k-points, spin-polarised): 67 s on 16 vCPUs (AMD EPYC)."]}}